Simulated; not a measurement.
{"film": "amorphous In–Ga–Zn oxide (In:Ga:Zn = 3:2:1)", "defect": "one H in an oxygen vacancy", "method": "Plane-wave PAW DFT in VASP 6.6.1, with the potentials In_d, Ga_d_GW, Zn, O and H, at 450 eV, in a periodic amorphous cell of about 72 metal atoms, made self-consistent at the one k-point (¼, ¼, ¼). Each run begins with a rough one in PBEsol, which in a charged cell gives a BRMIX warning, as it starts from neutral atoms. Every run is a single point at a structure that r²SCAN relaxed in our DFT code, in a cell that a learned potential had quenched. A defect's structure is a minimum from a search about one site. It needn't be the lowest there, nor its charge the stable one. The cell has one defect for about 100 O, and a uniform background cancels any charge. Its O are matched to the perfect film's by the least movement, which also names any vacant site, and a distance from the defect is from the nearest of that site and its H. r²SCAN and LAK are meta-GGAs, and HSE06 is a screened hybrid. A quadrupole coupling, as NMR sees it, is C_Q = eQV_zz/h, where V_zz is the largest principal value in size of the electric field gradient at the nucleus, with the atoms at rest and no spin. η is that tensor's asymmetry, from 0 to 1, and near 1 the sign of C_Q means little. Q is 2.85783 for ²H, −25.58 for ¹⁷O, 772 for ¹¹⁵In, 107 for ⁷¹Ga and 122 for ⁶⁷Zn, in mb (Pyykkö, Mol. Phys. 116, 1328, 2018), the last good to 8%. The cores are frozen, so their polarisation is left out. The atoms described are any H, any hydroxyl's O, the nearest metal to any H on metal and, where electrons are trapped, the nearby metal or pair of metals whose spheres gain most s electrons in r²SCAN. Beside an H, those must also match the metals that hold the electrons in our DFT code. If that leaves no O or no metal, the most changed one is added, which is that within 4 Å whose 1s level the defect moves most, up or down. In, Ga and Zn count as bonded to O within 2.65, 2.35 and 2.5 Å, and to H within 2.45, 2.2 and 2.25, and H to O within 1.3.", "film's_making": "The film is modelled by 8 cubic, periodic and stoichiometric cells of 174 atoms, with no surface and no hydrogen of their own. A learned potential cooled each from a melt, at 10 K/ps from 1,900 to 700 K, at no pressure. r²SCAN relaxed the cells to zero pressure, though a cube keeps a shear stress of about 1 GPa, and aged them: it put a vacancy (neutral, and +2) or a proton at each O, or a hydride beside each metal atom, relaxed, undid that and relaxed again, and kept any form that was over 0.04 eV lower with no O–O or metal–metal bond. A wider search can still find lower ones. A sputtered or ALD film isn't made so, and its structure may differ.", "known_errors": "Against PySCF's r²SCAN with all electrons in 11 small molecules, the gradients at In, Ga and Zn were on average 10 to 12% too small with the usual potentials, and 2 to 4% with semicore ones, which free the next s and p shells. With either they were about 4% too small at O, and 3% too large at H. In four cells of amorphous InGaZnO₄, semicore potentials raised In's by 10%, Ga's by 9% and Zn's by 4%. No value here is corrected for that. In five defects' cells with the usual potentials, a cutoff of 600 eV or four k-points moved an element's in r²SCAN by under 1% on average. No larger cell was tried, and no second code has repeated a film.", "lab_check": "Against seven measured couplings of Zn, Ga and O in crystalline oxides and hydroxides, r²SCAN's median miss was 20%, which misses our bar of 15%, LAK's 20% and HSE06's 18%. r²SCAN's were 20 to 26% too small at three Ga, 43% at the one Zn, and up to 17% too large at three O. With semicore potentials, which we tried afterwards, its median miss was 18%. We found none at In or H, or in a film.", "series": "Quadrupole couplings: single H atoms in oxygen vacancies in amorphous In–Ga–Zn oxide (In:Ga:Zn = 3:2:1)", "cell": {"name": "cell 6, site 118", "atoms_with_no_defect": "In36 Ga24 Zn12 O102", "side_Å": 13.09, "film's_density_g/cm³": 6.15}, "charge": "+1", "hydrogen_is": "H on metal", "metals_about_the_vacant_site_in_the_perfect_film": "GaZn3", "atoms_within_4_Å_of_the_defect_or_described_below,_by_their_numbers_in_this_cell,_xyz_in_Å": "the vacant site: -0.10 -0.18 0.44; H 173: 0.00 0.00 0.00; Ga 54: 1.53 -0.46 -0.37; Zn 69: -1.61 0.00 -1.00; O 92: 0.48 -2.27 1.52; Zn 60: 0.99 1.37 1.99; Zn 62: -0.60 -1.24 2.69; O 113: 2.40 0.60 0.90; O 79: -0.87 -1.87 -1.69; O 120: -0.50 2.40 1.43; O 158: 1.77 0.06 -2.17; O 87: -0.93 0.90 -2.65; O 133: 0.56 0.09 3.35; O 99: 1.93 -2.23 -0.76; O 142: -2.71 1.44 -0.20; In 32: 0.00 -3.29 -0.25; Ga 40: -2.31 2.22 1.37; In 13: -0.03 -0.90 -3.40; O 159: -3.29 -1.18 -0.67; O 156: -2.36 -1.90 2.74; O 117: 1.64 3.08 -1.58; In 19: 1.06 1.90 -3.17", "nuclei": [{"nucleus": "²H of atom 173", "is": "an H on metal", "neighbours_(and_how_many_O_each_metal_has)": "Ga at 1.64 Å (3 O), Zn at 1.89 Å (4 O); nearest O at 2.64 and 2.66 Å", "C_Q_MHz": {"r²SCAN": 0.066, "LAK": 0.068, "HSE06": 0.068}, "η": {"r²SCAN": 0.27, "LAK": 0.28, "HSE06": 0.28}}, {"nucleus": "¹⁷O of atom 156", "is": "the most changed O within 4 Å", "neighbours_(and_how_many_O_each_metal_has)": "Ga at 1.86 Å (5 O), Zn at 1.88 Å (3 O), In at 2.05 Å (5 O)", "from_the_defect_Å": 3.65, "in_the_perfect_film": "Ga at 1.85 Å (5 O), Zn at 1.94 Å (4 O), In at 2.03 Å (5 O)", "moved_from_there_Å": 0.23, "in_the_perfect_film_in_r²SCAN": {"C_Q_MHz": 5.58, "η": 0.33}, "C_Q_MHz": {"r²SCAN": 5.07, "LAK": 4.62, "HSE06": 5.34}, "η": {"r²SCAN": 0.39, "LAK": 0.39, "HSE06": 0.41}}, {"nucleus": "⁷¹Ga of atom 54", "is": "the nearest metal to an H on metal", "neighbours": "O at 1.85, 1.88 and 1.89 Å; H at 1.64 Å; nearest metal Zn at 3.03 Å", "from_the_defect_Å": 1.64, "in_the_perfect_film": "O at 1.84, 1.85, 1.87 and 1.88 Å; nearest metal Zn at 2.82 Å", "moved_from_there_Å": 0.06, "in_the_perfect_film_in_r²SCAN": {"C_Q_MHz": -13.6, "η": 0.99}, "C_Q_MHz": {"r²SCAN": -15.9, "LAK": -15.8, "HSE06": -16.4}, "η": {"r²SCAN": 0.38, "LAK": 0.39, "HSE06": 0.38}}], "other_atoms_within_4_Å": {"columns": "the atom (and its neighbours), its distance from the defect in Å, C_Q in MHz in the perfect film in r²SCAN, the same here in r²SCAN, LAK and HSE06, and η here in r²SCAN", "rows": ["Zn 69 (4 O and 1 H, was 5 O) 1.89 -8.3 25.6 25.8 25.5 0.33", "O 92 (In2Zn) 2.42 4.47 4.61 4.31 4.82 0.41", "Zn 60 (4 O, was 5 O) 2.45 22.7 26.5 26.6 26.9 0.50", "Zn 62 (3 O, was 4 O) 2.54 21.9 57.8 58.8 58.2 0.25", "O 113 (Ga2Zn) 2.64 4.92 5.29 4.87 5.53 0.71", "O 79 (In3Zn) 2.66 -3.39 -2.94 -2.82 -3.10 0.46", "O 120 (InGaZn) 2.79 3.20 3.65 3.35 3.89 0.55", "O 158 (In3Ga) 2.80 3.00 2.75 2.54 2.91 0.43", "O 87 (In3Zn) 2.95 1.93 1.92 1.84 1.97 0.90", "O 133 (GaZn2) 3.00 -4.18 4.31 4.09 4.46 0.47", "O 99 (In2Ga) 3.04 5.50 5.11 4.84 5.30 0.64", "O 142 (InGaZn) 3.07 -3.49 3.63 3.32 3.82 0.82", "In 32 (6 O) 3.19 226 258 255 271 0.66", "Ga 40 (4 O) 3.39 20.8 21.6 21.8 22.8 0.47", "In 13 (6 O) 3.51 199 182 181 190 0.51", "O 159 (In3Zn) 3.53 1.95 1.89 1.61 2.14 0.71", "O 117 (InGaZn) 3.83 5.34 4.97 4.57 5.20 0.56", "In 19 (6 O) 3.84 279 260 258 272 0.85"]}, "run_times": ["r²SCAN ground state, with core levels and field gradients, in VASP, 2 runs (174 atoms): 574 to 885 s each on 16 vCPUs (AMD EPYC, Intel Xeon).", "LAK ground state, with core levels and field gradients, in VASP (174 atoms): 1,076 s on 16 vCPUs (AMD EPYC).", "HSE06 ground state, with core levels and field gradients, in VASP (174 atoms): 4,404 s on 16 vCPUs (AMD EPYC)."]}